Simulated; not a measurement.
{"subject": "A step of wet etching: the B–O bond of [B(OH)F₂–OSiH₃]⁻, attacked in water by H₃O⁺ (hydrolysis), with 3 further water molecules", "context": "The cluster is a free molecule that stands for one site of borosilicate glass, with no lattice to hold it. The etchant is met in acid baths. Clusters and etchants are crossed systematically, so this needn't be a workable etch, and one step's rate isn't a film's etch rate.", "cluster_smiles": "O[B-:1](F)(F)[O:2][SiH3]", "etchant_smiles": "[OH3+:3]", "numbered_atoms": "1 is the centre, 2 leaves it, and 3 or an atom like it attacks. Protons on N, O, S and halogens are free to move, so the names are of the starting forms.", "total_charge": 0, "method": {"search": "A learned potential (OrbMol-v2), with a correction for the solvent that we fitted to DFT, searched at random for the complexes, intermediates and saddles, with protons passing directly or by way of the other molecules. It kept only paths on which the named etchant breaks the named bond, though a water may bind the centre too, and which leave the cluster's other bonds whole. So an attack by another of the molecules, on another bond or on a capping group may be faster. Most of that search ran on a quicker network that we taught to copy the potential, which then refined the lowest. All structures are closed shells, so no path by way of radicals, or of the solid's own electrons and holes, was searched.", "structures_and_vibrations": "B3LYP-D4 in PySCF, in a C-PCM continuum of water with SMD's radii (but at least 2 Å for metals), then converged the lowest candidates, followed each saddle downhill to both its ends by relaxations in short steps, and gave the vibrations, by differences of its forces. Its basis is def2-SVP on H to F, and def2-TZVP on heavier atoms without the main groups' f functions, with diffuse functions on N, chalcogens and halogens. Every structure, vibration and energy here is from DFT or beyond. ", "energies": "Final energies are single points by PySCF, in the def2-TZVPD basis with density fitting, in SMD's continuum of water at 25 °C, with SMD18's radii for Br and I and at least 2 Å for each metal. Elements past Kr have def2's scalar-relativistic core potentials, and there is no other relativity, no spin–orbit coupling and no counterpoise correction. The second continuum is C-PCM, with 1.2 times the van der Waals radii (1.32 Å for H, and at least 2.4 Å for metals) and no surface tensions. The values in a vacuum are on the same structures. There most ions with two or more negative charges don't bind their last electrons, which only the basis holds in. CCSD(T) is a composite estimate of its basis limit in a vacuum, with ωB97M-V's solvation energy added: Hartree–Fock in quadruple zeta, MP2's correlation extrapolated from triple and quadruple zeta (both by PySCF), and Psi4's DLPNO-CCSD(T) less its local MP2 in triple zeta, with its normal cut-offs, but for a tight one on pairs and looser ones on triples. The bases are jun-cc-pV(n+d)Z for H, B to F and Al to Cl, cc-pwCVnZ for the d block, and aug-cc-pwCVnZ less its highest diffuse shell for the heavier p block, with core potentials from Cu on. The d block's outer cores and the heavier p block's d shells are correlated, and other cores are frozen. On 14 small reactions of ours, the local approximation was 0.014 eV (0.6% of their mean size) from canonical CCSD(T) on average, and at most 0.04 eV (3%), and bound every complex a little too weakly.", "charges_and_bond_orders": "Charges, Wiberg's bond orders (both in intrinsic atomic orbitals) and frontier levels are ωB97M-V's in SMD. Atoms are numbered by their lines in that point's own structure, and angles are in degrees.", "free_energies": "A free energy adds to each method's energy the zero-point and thermal terms of a rigid rotor and harmonic oscillator, with Grimme's free-rotor entropy for soft modes, at 1 mol/L. Each state is the lowest arrangement that was found for it, with no symmetry number or entropy of conformers, so values are for one bond. Changes of conformer and of hydrogen bonds, the moves of protons away from an intermediate's centre or within the reactants' and products' complexes, and a metal's uptake of water are all taken to be fast.", "barriers_and_rates": "The barrier is the largest rise in free energy along the path, from the separate reactants, their complex, or any intermediate that is reached before that rise's top. B3LYP-D4, with estimated thermal terms, judges which minima off the path are so reached. But where such a minimum seemed deep enough to raise the barrier, and its way in lay within about 30 kJ/mol of that top, ωB97M-V at 25 °C settles it for all methods. Every method's barrier is along the path that is lowest by ωB97M-V, which needn't be its own lowest. Rates are Eyring's, with no tunnelling or recrossing. The continuum is that of pure water at 25 °C at every temperature, which is a rough stand-in for a hot or concentrated bath, and its own entropy is counted in the energy. Bringing molecules together costs a gas's entropy here, so a barrier from the separate reactants probably grows too fast with temperature, by roughly 15 kJ/mol in 100 K, and these rates give no reliable activation energy."}, "known_errors": "These calculations missed their check against measurements, in every method. On 31 measured rates of molecules in water, ωB97M-V's barriers are 13 kJ/mol (17%) off on average, which is over a hundredfold in rate. It orders 49 of 53 clearly different pairs of molecules' rates rightly, but its differences are about as far off as the measured ones are large. Against 19 etch rates of Si, Ge and their compounds, each taken as one site's barrier, it's 27 kJ/mol (30%) off, and orders only 16 of 21 clear pairs rightly, so it doesn't predict selectivities. Its 22 activation energies are 30 kJ/mol (51%) too low on average. No molecule tested an oxidation, fluoride's attack on Si, or any bond of Si or Ge but Si–O, and nothing tested HfO₂, ZrO₂, a low-k film or any III–V compound but AlN. For four reactions of fluoroborates, ωB97M-V's barriers are 16 kJ/mol (17%) off on average. Water's own path also runs in such a bath, so a barrier above water's doesn't mean that this etchant slows the step. In our own tests, three new searches in place of the one, with an earlier and less thorough way of following them up, moved 102 barriers by 4 kJ/mol (6%) on average, 13 of them by over 10, and by at most 26. Converging and vibrating the structures again in a triple-zeta basis on every atom moved 21 smaller cases' barriers by 1.2 kJ/mol (1.4%) on average, and by at most 4. The forces leave out the grid's response. Adding it, on a finer grid, moved 34 structures' free energies by 0.3 kJ/mol on average (0.4% of a typical barrier), and by at most 3.", "separate_reactants": {"about": "The zero of every level is the cluster alone at 1 mol/L, and the etchant together with its waters at 1 mol/L, each in the continuum.", "cluster": {"centre": "B2", "centre's_charge": 1.0, "centre's_neighbours": [{"atoms": "B2–O5", "group": "O(Si), which leaves", "length_ang": 1.451, "bond_order": 0.78, "charge": -0.93, "hydrogen_bonds_accepted": 0}, {"atoms": "B2–O1", "group": "OH", "length_ang": 1.447, "bond_order": 0.81, "charge": -0.83, "hydrogen_bonds_accepted": 0, "angle_from_the_leaving_atom": 111}, {"atoms": "B2–F3", "group": "F", "length_ang": 1.44, "bond_order": 0.68, "charge": -0.55, "hydrogen_bonds_accepted": 0, "angle_from_the_leaving_atom": 109}, {"atoms": "B2–F4", "group": "F", "length_ang": 1.446, "bond_order": 0.67, "charge": -0.55, "hydrogen_bonds_accepted": 0, "angle_from_the_leaving_atom": 110}], "highest_filled_eV": -10.496, "lowest_empty_eV": 0.838}, "etchant_with_its_waters": {"molecules": "H₃O⁺ + 3 H₂O", "highest_filled_eV": -12.24, "imaginary_modes_counted_as_real_per_cm": ["30i"]}}, "mechanism": "dissociative: the bond breaks before the new group binds", "lowest_path_found": [{"point": "the reactants' complex", "molecules": "BSiH₅O₂F₂ + 4 H₂O", "free_energy_at_25_C_kJ_per_mol": {"ωB97M-V": 4.5, "PBE0-D3(BJ)": -0.6, "r²SCAN-D4": -1.9, "LC-ωPBE-D3(BJ)": 8.0, "CCSD(T)": 2.4, "ωB97M-V in C-PCM": -9.4}, "energy_without_thermal_terms_by_ωB97M-V_kJ_per_mol": -66.1, "centre": "B2", "centre's_charge": 1.02, "centre's_neighbours": [{"atoms": "B2–O5", "group": "O(Si), which leaves", "length_ang": 1.442, "bond_order": 0.79, "charge": -0.9, "hydrogen_bonds_accepted": 1}, {"atoms": "B2–O1", "group": "OH₂", "length_ang": 1.518, "bond_order": 0.63, "charge": -0.63, "hydrogen_bonds_accepted": 0, "angle_from_the_leaving_atom": 111}, {"atoms": "B2–F3", "group": "F", "length_ang": 1.411, "bond_order": 0.73, "charge": -0.5, "hydrogen_bonds_accepted": 0, "angle_from_the_leaving_atom": 111}, {"atoms": "B2–F4", "group": "F", "length_ang": 1.404, "bond_order": 0.74, "charge": -0.51, "hydrogen_bonds_accepted": 0, "angle_from_the_leaving_atom": 111}]}, {"point": "saddle 1", "what": "Between the two ends of its descents, B2–O5 breaks.", "unstable_mode_per_cm": "99i", "that_mode_mostly_changes": ["B2–O5"], "free_energy_at_25_C_kJ_per_mol": {"ωB97M-V": 52.9, "PBE0-D3(BJ)": 52.5, "r²SCAN-D4": 48.4, "LC-ωPBE-D3(BJ)": 64.5, "CCSD(T)": 50.4, "ωB97M-V in C-PCM": 35.1}, "energy_without_thermal_terms_by_ωB97M-V_kJ_per_mol": -9.4, "centre": "B2", "centre's_charge": 1.07, "centre's_neighbours": [{"atoms": "B2–O5", "group": "OH(Si), which leaves", "length_ang": 2.143, "bond_order": 0.2, "charge": -0.84, "hydrogen_bonds_accepted": 1}, {"atoms": "B2–O1", "group": "OH", "length_ang": 1.348, "bond_order": 1.04, "charge": -0.77, "hydrogen_bonds_accepted": 0, "angle_from_the_leaving_atom": 100}, {"atoms": "B2–F3", "group": "F", "length_ang": 1.357, "bond_order": 0.81, "charge": -0.46, "hydrogen_bonds_accepted": 0, "angle_from_the_leaving_atom": 96}, {"atoms": "B2–F4", "group": "F", "length_ang": 1.357, "bond_order": 0.81, "charge": -0.46, "hydrogen_bonds_accepted": 0, "angle_from_the_leaving_atom": 94}]}, {"point": "intermediate 1", "what": "an intermediate with the bond broken and nothing in its place", "molecules": "BHOF₂ + SiH₄O + 4 H₂O", "free_energy_at_25_C_kJ_per_mol": {"ωB97M-V": 47.7, "PBE0-D3(BJ)": 45.9, "r²SCAN-D4": 42.5, "LC-ωPBE-D3(BJ)": 58.9, "CCSD(T)": 44.1, "ωB97M-V in C-PCM": 30.3}, "energy_without_thermal_terms_by_ωB97M-V_kJ_per_mol": -12.4, "centre": "B2", "centre's_charge": 1.1, "centre's_neighbours": [{"atoms": "B2–O5", "group": "OH(Si), which leaves", "length_ang": 2.552, "bond_order": 0.08, "charge": -0.87, "hydrogen_bonds_accepted": 1}, {"atoms": "B2–O1", "group": "OH", "length_ang": 1.333, "bond_order": 1.09, "charge": -0.77, "hydrogen_bonds_accepted": 0, "angle_from_the_leaving_atom": 97}, {"atoms": "B2–F3", "group": "F", "length_ang": 1.347, "bond_order": 0.83, "charge": -0.45, "hydrogen_bonds_accepted": 0, "angle_from_the_leaving_atom": 90}, {"atoms": "B2–F4", "group": "F", "length_ang": 1.346, "bond_order": 0.84, "charge": -0.45, "hydrogen_bonds_accepted": 0, "angle_from_the_leaving_atom": 90}]}, {"point": "held point 1", "what": "No lower saddle was found for this part, in which B2–O8 forms. In its place this is the structure relaxed with B2–O8 held apart, from which DFT falls to the bonded side when it's let go.", "force_left_on_that_bond_eV_per_ang": 0.03, "free_energy_at_25_C_kJ_per_mol": {"ωB97M-V": 54.5, "PBE0-D3(BJ)": 50.5, "r²SCAN-D4": 49.8, "LC-ωPBE-D3(BJ)": 63.7, "CCSD(T)": 49.6, "ωB97M-V in C-PCM": 35.1}, "energy_without_thermal_terms_by_ωB97M-V_kJ_per_mol": -4.3, "centre": "B2", "centre's_charge": 1.13, "centre's_neighbours": [{"atoms": "B2–O5", "group": "OH(Si), which leaves", "length_ang": 4.032, "bond_order": 0, "charge": -0.91, "hydrogen_bonds_accepted": 1}, {"atoms": "B2–O1", "group": "OH", "length_ang": 1.329, "bond_order": 1.1, "charge": -0.76, "hydrogen_bonds_accepted": 0, "angle_from_the_leaving_atom": 52}, {"atoms": "B2–F3", "group": "F", "length_ang": 1.342, "bond_order": 0.85, "charge": -0.45, "hydrogen_bonds_accepted": 0, "angle_from_the_leaving_atom": 100}, {"atoms": "B2–F4", "group": "F", "length_ang": 1.343, "bond_order": 0.85, "charge": -0.45, "hydrogen_bonds_accepted": 0, "angle_from_the_leaving_atom": 120}, {"atoms": "B2–O8", "group": "OH₂", "length_ang": 3.099, "bond_order": 0.03, "charge": -0.77, "hydrogen_bonds_accepted": 1, "angle_from_the_leaving_atom": 43}]}, {"point": "the products' complex", "molecules": "BH₃O₂F₂ + SiH₄O + 3 H₂O", "free_energy_at_25_C_kJ_per_mol": {"ωB97M-V": 15.3, "PBE0-D3(BJ)": 8.0, "r²SCAN-D4": 7.4, "LC-ωPBE-D3(BJ)": 18.0, "CCSD(T)": 13.0, "ωB97M-V in C-PCM": 2.8}, "energy_without_thermal_terms_by_ωB97M-V_kJ_per_mol": -51.5, "centre": "B2", "centre's_charge": 1.05, "centre's_neighbours": [{"atoms": "B2–O5", "group": "OH(Si), which leaves", "length_ang": 3.544, "bond_order": 0, "charge": -0.9, "hydrogen_bonds_accepted": 1}, {"atoms": "B2–O1", "group": "OH", "length_ang": 1.453, "bond_order": 0.77, "charge": -0.74, "hydrogen_bonds_accepted": 2}, {"atoms": "B2–F3", "group": "F", "length_ang": 1.407, "bond_order": 0.74, "charge": -0.51, "hydrogen_bonds_accepted": 0}, {"atoms": "B2–F4", "group": "F", "length_ang": 1.408, "bond_order": 0.74, "charge": -0.51, "hydrogen_bonds_accepted": 0}, {"atoms": "B2–O7", "group": "OH₂", "length_ang": 1.505, "bond_order": 0.65, "charge": -0.63, "hydrogen_bonds_accepted": 0}]}], "barrier": {"at_25_C_kJ_per_mol": {"ωB97M-V": 54.5, "PBE0-D3(BJ)": 53.1, "r²SCAN-D4": 51.7, "LC-ωPBE-D3(BJ)": 64.5, "CCSD(T)": 50.4, "ωB97M-V in C-PCM": 44.5}, "range_over_the_methods_kJ_per_mol": 20.0, "that_range_as_percent_of_ωB97M-V's_barrier": 37, "by_ωB97M-V_it_runs": "from the separate reactants to held point 1", "its_parts_by_ωB97M-V_kJ_per_mol": {"energy_in_a_vacuum": -464.1, "the_continuum": 459.8, "zero_point_energy": 7.0, "thermal_enthalpy": -0.3, "minus_T_times_entropy": 52.1}, "the_same_rise_by_the_structures'_B3LYP-D4_kJ_per_mol": 51.0}, "rates": [{"celsius": 25, "barrier_by_ωB97M-V_kJ_per_mol": 54.5, "log10_of_the_rate_per_second_with_1_mol_per_L_of_etchant": {"ωB97M-V": 3.2, "PBE0-D3(BJ)": 3.5, "r²SCAN-D4": 3.7, "LC-ωPBE-D3(BJ)": 1.5, "CCSD(T)": 4.0, "ωB97M-V in C-PCM": 5.0}, "log10_of_the_dilute_rate_constant_from_the_separate_reactants_by_ωB97M-V_L_per_mol_s": 3.2}, {"celsius": 80, "barrier_by_ωB97M-V_kJ_per_mol": 64.3, "log10_of_the_rate_per_second_with_1_mol_per_L_of_etchant": {"ωB97M-V": 3.4, "PBE0-D3(BJ)": 3.6, "r²SCAN-D4": 4.0, "LC-ωPBE-D3(BJ)": 1.8, "CCSD(T)": 3.9, "ωB97M-V in C-PCM": 6.2}}, {"celsius": 160, "barrier_by_ωB97M-V_kJ_per_mol": 78.4, "log10_of_the_rate_per_second_with_1_mol_per_L_of_etchant": {"ωB97M-V": 3.5, "PBE0-D3(BJ)": 3.7, "r²SCAN-D4": 4.1, "LC-ωPBE-D3(BJ)": 2.2, "CCSD(T)": 3.9, "ωB97M-V in C-PCM": 5.8}}], "another_path": {"mechanism": "direct: no adduct of the new group was found to lie on the path", "points": ["the reactants' complex", {"point": "saddle 2", "what": "Between the two ends of its descents, B2–O8 forms, B2–O5 breaks and H15 moves from O7 to O5.", "unstable_mode_per_cm": "44i", "that_mode_mostly_changes": ["B2–O8", "B2–O5"], "free_energy_at_25_C_kJ_per_mol": {"ωB97M-V": 65.2, "PBE0-D3(BJ)": 69.7, "r²SCAN-D4": 64.9, "LC-ωPBE-D3(BJ)": 79.0, "CCSD(T)": 59.8, "ωB97M-V in C-PCM": 50.1}, "energy_without_thermal_terms_by_ωB97M-V_kJ_per_mol": 12.2, "centre": "B2", "centre's_charge": 1.09, "centre's_neighbours": [{"atoms": "B2–O5", "group": "OH(Si), which leaves", "length_ang": 2.543, "bond_order": 0.09, "charge": -0.9, "hydrogen_bonds_accepted": 0}, {"atoms": "B2–O1", "group": "OH", "length_ang": 1.35, "bond_order": 1.01, "charge": -0.72, "hydrogen_bonds_accepted": 1, "angle_from_the_leaving_atom": 95}, {"atoms": "B2–F3", "group": "F", "length_ang": 1.339, "bond_order": 0.86, "charge": -0.44, "hydrogen_bonds_accepted": 0, "angle_from_the_leaving_atom": 94}, {"atoms": "B2–F4", "group": "F", "length_ang": 1.336, "bond_order": 0.85, "charge": -0.44, "hydrogen_bonds_accepted": 0, "angle_from_the_leaving_atom": 87}, {"atoms": "B2–O8", "group": "OH₂", "length_ang": 2.952, "bond_order": 0.05, "charge": -0.82, "hydrogen_bonds_accepted": 0, "angle_from_the_leaving_atom": 168}]}, "the products' complex"], "barrier_at_25_C_kJ_per_mol": {"ωB97M-V": 65.2, "PBE0-D3(BJ)": 70.3, "r²SCAN-D4": 66.8, "LC-ωPBE-D3(BJ)": 79.0, "CCSD(T)": 59.8, "ωB97M-V in C-PCM": 59.6}}, "net_reaction": {"about": "That bond's reaction with the neutral reagent, between separate molecules in the continuum with no explicit water, each at 1 mol/L but for water, which is pure. Against eight measured equilibria, ωB97M-V's net reactions are 28 kJ/mol (109%) too favourable for the four in which HF replaces a borate's OH, and 6 (47%) off on average for the rest.", "smiles": "O + O[B-](F)(F)O[SiH3] >> O[B-](O)(F)F + O[SiH3]", "free_energy_at_25_C_kJ_per_mol": {"ωB97M-V": 5.6, "PBE0-D3(BJ)": 4.5, "r²SCAN-D4": 6.3, "LC-ωPBE-D3(BJ)": 4.6, "CCSD(T)": 6.3, "ωB97M-V in C-PCM": 9.2}, "energy_without_thermal_terms_by_ωB97M-V_kJ_per_mol": 18.6}, "starts_in_the_search": 9930, "doubts": ["Some of these results are doubtful; see the notes after them."], "series": ["B⁻–OSiH₃, with OH or F on the centre, in which what changes is the number of F groups on the centre", "[B(OH)F₂–OSiH₃]⁻ with each etchant"], "structures_ang": {"the separate cluster": ["O 1.207 1.140 -0.076", "B 0.463 0.500 0.987", "F 0.116 1.437 2.025", "F 1.267 -0.514 1.631", "O -0.758 -0.089 0.471", "Si -1.013 -0.805 -0.977", "H 2.064 1.460 0.237", "H 0.062 -1.778 -1.314", "H -1.102 0.183 -2.085", "H -2.305 -1.533 -0.898"], "the reactants' complex": ["O -1.527 0.348 -0.967", "B -0.693 1.607 -0.813", "F -1.537 2.576 -0.231", "F -0.326 1.991 -2.112", "O 0.467 1.358 0.007", "Si 0.808 1.924 1.521", "O 0.513 -2.149 1.492", "O -0.363 -1.422 -2.438", "O 1.693 -0.988 -0.718", "O -1.874 -0.905 1.235", "H -1.695 -0.137 -0.072", "H 2.068 1.267 1.937", "H 0.995 3.396 1.513", "H -0.271 1.580 2.480", "H 0.451 -3.111 1.389", "H 1.381 -0.076 -0.500", "H 1.022 -1.834 0.707", "H -1.107 -0.338 -1.599", "H 0.510 -1.377 -1.976", "H 2.647 -0.921 -0.871", "H -0.194 -1.121 -3.345", "H -1.013 -1.383 1.381", "H -1.953 -0.285 1.977"], "saddle 1": ["O -0.461 1.704 -1.036", "B -1.204 1.758 0.088", "F -2.555 1.797 -0.034", "F -0.724 2.250 1.257", "O -1.090 -0.284 0.727", "Si -2.262 -0.905 1.745", "O 2.158 1.279 -0.598", "O 1.566 -0.042 1.685", "O 1.872 -0.789 -2.393", "O -0.508 -1.657 -1.407", "H -0.859 -0.827 -0.100", "H -1.804 -2.202 2.299", "H -3.535 -1.104 1.013", "H -2.437 0.085 2.829", "H 2.090 0.829 0.285", "H 0.519 1.668 -0.884", "H 2.843 1.960 -0.515", "H 1.947 -0.932 1.735", "H 0.629 -0.180 1.428", "H 2.074 -0.006 -1.828", "H 1.781 -0.437 -3.291", "H 0.363 -1.364 -1.787", "H -0.403 -2.602 -1.219"], "intermediate 1": ["O 0.821 0.015 -2.141", "B 0.969 1.205 -1.560", "F 2.195 1.745 -1.430", "F -0.060 2.011 -1.238", "O 1.093 0.369 0.848", "Si 2.476 0.762 1.676", "O -1.637 -0.898 -2.353", "O -1.495 1.089 1.529", "O 0.307 -2.137 0.513", "O -2.266 -1.193 0.280", "H 0.863 -0.598 0.714", "H 3.680 0.247 0.979", "H 2.443 0.199 3.049", "H 2.520 2.240 1.742", "H -2.233 -0.263 -2.778", "H -0.129 -0.307 -2.229", "H -1.974 -0.996 -1.427", "H -1.757 1.894 1.058", "H -0.544 0.958 1.302", "H 0.584 -2.469 -0.355", "H -0.658 -1.951 0.419", "H -3.080 -1.581 0.635", "H -2.119 -0.340 0.768"], "held point 1": ["O 0.796 1.287 -1.196", "B 2.083 0.969 -1.109", "F 2.699 0.345 -2.125", "F 2.859 1.265 -0.053", "O -1.110 -1.451 -0.658", "Si -1.154 -1.473 -2.314", "O -2.500 0.456 0.554", "O 1.324 -1.500 0.603", "O 1.106 0.340 2.599", "O -0.316 2.023 1.077", "H 0.390 1.659 -0.359", "H -2.076 -2.537 -2.791", "H -1.615 -0.168 -2.846", "H 0.212 -1.775 -2.802", "H -1.797 1.100 0.813", "H -1.663 -0.766 -0.179", "H -2.912 0.177 1.386", "H 1.509 -2.415 0.864", "H 0.444 -1.530 0.155", "H 0.605 -0.048 3.332", "H 1.197 -0.387 1.930", "H 0.205 1.482 1.735", "H -0.286 2.943 1.382"], "the products' complex": ["O 0.121 1.204 -0.436", "B -0.210 1.577 0.928", "F 0.517 2.706 1.349", "F -1.590 1.809 1.090", "O -1.003 -1.071 -1.289", "Si -2.205 -1.033 -2.430", "O 0.153 0.444 1.850", "O 2.642 -0.137 1.876", "O -1.085 -1.746 1.349", "O 2.760 0.415 -0.767", "H -0.579 -0.208 -1.019", "H -2.627 -2.436 -2.638", "H -1.705 -0.458 -3.705", "H -3.360 -0.224 -1.964", "H 1.158 0.225 1.899", "H -1.992 -1.752 1.694", "H -0.361 -0.429 1.686", "H -0.080 1.919 -1.060", "H 2.849 0.033 0.919", "H -1.175 -1.652 0.368", "H 3.176 0.498 2.378", "H 2.783 -0.372 -1.333", "H 1.812 0.689 -0.744"], "saddle 2": ["O -1.253 0.011 -0.016", "B -0.670 1.216 -0.189", "F -1.266 2.363 0.162", "F 0.492 1.297 -0.841", "O 0.700 1.084 1.949", "Si -0.093 0.869 3.383", "O 2.272 -0.868 0.992", "O -1.732 1.179 -2.943", "O 0.009 -0.978 -3.373", "O 0.479 -2.010 -0.804", "H -2.116 0.022 0.425", "H -0.944 -0.350 3.355", "H 0.861 0.749 4.516", "H -0.946 2.064 3.575", "H 1.307 0.357 1.634", "H 2.549 -1.517 1.657", "H 1.701 -1.369 0.363", "H -1.319 1.949 -3.358", "H -1.097 0.442 -3.101", "H 0.852 -0.678 -3.745", "H 0.246 -1.386 -2.509", "H 0.249 -2.944 -0.685", "H -0.279 -1.500 -0.446"]}, "notes_on_the_results": {"doubts": ["The highest point of the climb is held point 1, and no saddle, so the barrier is only a rough one."]}, "run_times": ["search by a learned potential (OrbMol-v2) plus a model of solvation, 2 runs (13 to 23 atoms): 310 to 1,275 s each on 16 vCPUs (AMD EPYC).", "convergence of saddles, with the descents to their ends, by B3LYP-D4 in C-PCM water, in PySCF, 3 runs (23 atoms): 337 to 1,006 s each on 8 vCPUs (AMD EPYC).", "relaxation of the lowest candidates by B3LYP-D4 in C-PCM water, in PySCF, 3 runs (23 atoms): 306 to 349 s each on 8 vCPUs (AMD EPYC, Intel Xeon).", "vibrations by B3LYP-D4 in C-PCM water, in PySCF, 6 runs (23 atoms): 411 to 614 s each on 16 vCPUs (AMD EPYC, Intel Xeon).", "def2-TZVPD single points in PySCF, in four functionals in SMD water, and in ωB97M-V also in C-PCM and a vacuum, 13 runs (3 to 23 atoms): 18 to 698 s each on 4 vCPUs (AMD EPYC, Intel Xeon).", "search by a learned potential (OrbMol-v2) plus a model of solvation, 4 runs (3 to 10 atoms): 10 to 236 s each on 4 vCPUs (AMD EPYC, Intel Xeon).", "relaxation of the lowest candidates by B3LYP-D4 in C-PCM water, in PySCF, 5 runs (3 to 13 atoms): 17 to 206 s each on 4 vCPUs (AMD EPYC, Intel Xeon).", "vibrations by B3LYP-D4 in C-PCM water, in PySCF, 5 runs (3 to 13 atoms): 7 to 149 s each on 4 vCPUs (AMD EPYC, Intel Xeon)."]}